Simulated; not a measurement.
{"film": "amorphous In–Ga–Zn oxide (In:Ga:Zn = 10:1:1)", "defect": "one H in an oxygen vacancy", "method": "Plane-wave PAW DFT in VASP 6.6.1, with the potentials In_d, Ga_d_GW, Zn, O and H, at 450 eV, in a periodic amorphous cell of about 72 metal atoms, made self-consistent at the one k-point (¼, ¼, ¼). Each run begins with a rough one in PBEsol, which in a charged cell gives a BRMIX warning, as it starts from neutral atoms. Every run is a single point at a structure that r²SCAN relaxed in our DFT code, in a cell that a learned potential had quenched. A defect's structure is a minimum from a search about one site. It needn't be the lowest there, nor its charge the stable one. The cell has one defect for about 100 O, and a uniform background cancels any charge. Its O are matched to the perfect film's by the least movement, which also names any vacant site, and a distance from the defect is from the nearest of that site and its H. r²SCAN and LAK are meta-GGAs, and HSE06 is a screened hybrid. A shift is a core electron's binding energy, as XPS sees it, less its element's mean in the perfect cell. An initial-state shift has no hole, and is that of the depth of r²SCAN's 1s level, for the metals too. A shift with the hole comes from the cost in total energy of taking an electron from one atom's O 1s, In 3d, Ga 2p or Zn 2p shell and out of the cell, while the valence electrons relax, without spin, and the atoms and the other core electrons are held. That cost less the 1s level's depth is set against its mean over eight O, or two atoms of that metal, drawn at random from the perfect cell, and the difference is added to the initial-state shift. A defect's cell is aligned with the perfect one on the levels of the half of the atoms that lie furthest from the defect. The atoms described are any hydroxyl's O, the nearest metal to any H on metal and, where electrons are trapped, the nearby metal or pair of metals whose spheres gain most s electrons in r²SCAN. Beside an H, those must also match the metals that hold the electrons in our DFT code. If that leaves no O or no metal, the most changed one is added, which is that within 4 Å whose 1s level the defect moves most, up or down. In, Ga and Zn count as bonded to O within 2.65, 2.35 and 2.5 Å, and to H within 2.45, 2.2 and 2.25, and H to O within 1.3.", "film's_making": "The film is modelled by 7 cubic, periodic and stoichiometric cells of 177 atoms, with no surface and no hydrogen of their own. A learned potential cooled each from a melt, at 30 K/ps from 1,900 to 700 K, at no pressure. Most compositions were cooled more slowly, but those like this one then tend to crystallise. 1 more of this film's cells was dropped for beginning to crystallise. r²SCAN relaxed the cells to zero pressure, though a cube keeps a shear stress of about 1 GPa, and aged them: it put a vacancy (neutral, and +2) or a proton at each O, or a hydride beside each metal atom, relaxed, undid that and relaxed again, and kept any form that was over 0.04 eV lower with no O–O or metal–metal bond. A wider search can still find lower ones. A sputtered or ALD film isn't made so, and its structure may differ.", "known_errors": "An initial-state shift can have the wrong sign beside a defect: in our first 450 or so defects, r²SCAN's hole added 0.4 to 1.0 eV at a hydroxyl, and took 0.3 to 1.0 eV from a metal with trapped electrons, 0.2 ± 0.1 from a hydride's metal and 0.1 ± 0.2 from an O beside a vacancy. Beside a charged defect that was alone, with no free carriers, the shifts would be roughly 0.2 eV higher for each positive charge and lower for each negative one, which can be 100% of them, and that isn't added. The few drawn atoms leave the zero of the shifts with a hole unsure by about 0.04 eV, or 8% of a shift of 0.5 eV. In five defects' cells, a cutoff of 600 eV or four k-points moved r²SCAN's shifts by at most 0.01 eV, or 2% of their mean size. Between gases, such shifts were within about 5% of those of PySCF with all electrons, though each metal had only two or three gases. No larger cell was tried, and no second code has repeated a film.", "lab_check": "Against hydroxyls' measured O 1s shifts in eight crystalline hydroxides and oxyhydroxides, r²SCAN's were 14% (0.16 eV) off on average, mostly too small, which passes our bar of 25%. LAK's and HSE06's were 12% off. In amorphous InGaZnO₄, ZnGa₂O₄ and ZnAl₂O₄, seven separations of O 1s from a metal's line, less the same in that metal's own oxide, were 92% (0.23 eV) off in r²SCAN, which misses that bar, though the sources themselves scatter by 0.1 to 0.3 eV. The shifts of metal–metal bonds in GaSe and InSe had the right sign and were 33% too small, but are too few for a test. No shift at a vacancy or a hydride was checked.", "series": "XPS shifts: single H atoms in oxygen vacancies in amorphous In–Ga–Zn oxide (In:Ga:Zn = 10:1:1)", "cell": {"name": "cell 7, site 128", "atoms_with_no_defect": "In60 Ga6 Zn6 O105", "side_Å": 13.43, "film's_density_g/cm³": 6.57}, "charge": "+1", "hydrogen_is": "H on metal", "metals_about_the_vacant_site_in_the_perfect_film": "In2Ga", "atoms_within_4_Å_of_the_defect_or_described_below,_by_their_numbers_in_this_cell,_xyz_in_Å": "the vacant site: -0.45 -0.22 -0.14; H 176: 0.00 0.00 0.00; Ga 65: 0.79 1.10 -0.91; In 10: -1.25 0.61 1.86; In 18: -0.94 -2.71 -1.03; O 88: 1.45 2.38 0.18; O 139: -0.26 2.11 -2.06; O 75: 1.71 0.43 -2.44; O 85: -1.40 2.58 0.82; O 72: 1.01 -2.57 -1.45; O 167: -1.87 -2.86 0.77; O 133: 0.46 1.49 2.80; O 94: -3.29 0.52 1.40; O 165: -1.53 -1.14 2.90; O 142: -2.41 -1.93 -2.26; O 103: -3.36 0.82 -2.00; Zn 71: -1.94 1.50 -3.02; In 33: 2.29 0.52 3.01; Ga 61: -3.85 -0.91 -1.74; O 161: 3.42 -0.65 1.58; In 28: -3.29 -1.80 1.91; In 9: 0.42 3.45 1.73; In 46: 1.43 -1.73 -3.29", "atoms": [{"line": "O 1s of atom 165", "is": "the most changed O within 4 Å", "neighbours_(and_how_many_O_each_metal_has)": "In at 2.05 Å (5 O), In at 2.07 Å (6 O), In at 2.13 Å (6 O)", "from_the_defect_Å": 3.35, "in_the_perfect_film": "In at 2.01 Å (6 O), In at 2.06 Å (6 O), In at 2.07 Å (5 O)", "moved_from_there_Å": 0.24, "initial-state_shift_in_r²SCAN_eV": -0.1, "of_which_the_change_from_the_perfect_film_eV": 0.51, "shift_with_the_hole_eV": {"r²SCAN": -0.12, "LAK": -0.12, "HSE06": -0.11}}, {"line": "Ga 2p of atom 65", "is": "the nearest metal to an H on metal", "neighbours": "O at 1.82, 1.85 and 1.91 Å; H at 1.63 Å; nearest metal In at 3.09 Å", "from_the_defect_Å": 1.63, "in_the_perfect_film": "O at 1.82, 1.84, 1.87 and 1.91 Å; nearest metal In at 3.11 Å", "moved_from_there_Å": 0.18, "initial-state_shift_in_r²SCAN_eV": 0.85, "of_which_the_change_from_the_perfect_film_eV": 0.47, "shift_with_the_hole_eV": {"r²SCAN": 0.7, "LAK": 0.71, "HSE06": 0.73}}], "other_atoms_within_4_Å": {"columns": "the atom (and its neighbours), its distance from the defect in Å, its initial-state shift in r²SCAN, and the change in that from the perfect film, in eV", "rows": ["In 10 (5 O and 1 H, was 6 O) 2.32 0.73 0.55", "In 18 (4 O, was 5 O) 2.69 0.38 0.30", "O 88 (In2Ga) 2.80 0.11 0.13", "O 139 (In2GaZn) 2.96 0.54 -0.05", "O 75 (In2GaZn) 3.01 1.09 0.10", "O 85 (In4) 3.04 0.44 0.10", "O 72 (In3) 3.06 0.41 0.31", "O 167 (In3Zn) 3.13 0.27 0.29", "O 133 (In4) 3.21 0.96 0.32", "O 94 (In4, was In3) 3.32 -0.35 -0.03", "O 142 (In2Ga) 3.35 0.15 0.06", "O 103 (InGaZn, was In2GaZn) 3.60 0.08 -0.36", "Zn 71 (4 O) 3.67 0.28 -0.06", "In 33 (5 O) 3.82 0.41 -0.04", "Ga 61 (4 O) 3.82 0.08 0.20", "O 161 (In4) 3.82 0.47 -0.01", "In 28 (6 O, was 5 O) 3.84 0.04 0.49", "In 9 (6 O) 3.89 -0.22 0.10", "In 46 (5 O) 3.96 0.11 0.11"]}, "initial-state_shifts_in_r²SCAN_of_the_cell's_104_O": {"mean_change_from_the_perfect_film_of_the_12_within_4_Å_eV": 0.11, "greatest_eV": {"here": 1.09, "at_the_same_sites_in_the_perfect_film": 0.99}, "number_over_+0.8_eV": {"here": 3, "at_the_same_sites_in_the_perfect_film": 1}}, "rough_addition_to_the_shifts_beside_the_defect_if_it_were_alone,_with_no_background_or_free_carriers,_as_a_point_charge_in_the_film's_calculated_static_permittivity_eV": 0.17, "mean_seconds_for_one_hole_on_16_vCPUs,_with_the_last_two_starting_from_r²SCAN's_orbitals": {"the start in PBEsol": 278, "r²SCAN": 414, "LAK": 617, "HSE06": 3034}, "run_times": ["r²SCAN ground state, with core levels and field gradients, in VASP, 2 runs (177 atoms): 789 to 959 s each on 16 vCPUs (AMD EPYC).", "single points with a core hole in r²SCAN, then LAK, then HSE06, in VASP, 2 runs (177 atoms): 3,339 to 5,350 s each on 16 vCPUs (AMD EPYC).", "LAK ground state, with core levels and field gradients, in VASP (177 atoms): 1,211 s on 16 vCPUs (AMD EPYC).", "HSE06 ground state, with core levels and field gradients, in VASP (177 atoms): 3,172 s on 16 vCPUs (AMD EPYC)."]}